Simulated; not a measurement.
{"property": "binding energies and charge levels of a defect pair", "host": "hafnon, HfSiO₄", "formula": "HfSiO4", "space_group": "I4_1/amd", "defect": "B on a site of Si next to an interstitial H", "symbol": "B_Si–H_i", "method": "The defects' values and the gaps are calculated by DFT, and not measured. The main ones are the hybrid HSE06's, with PBE0's and r²SCAN's beside them where those were obtained. The program is the DFT code, a plane-wave PAW code, at 420 eV, with one mean-value k-point in each supercell. In every functional the cell is held at r²SCAN's lattice, and the host's sites and the distances between them are r²SCAN's. At each charge r²SCAN relaxed many starts in the small cell (sites, bonds made or broken, spins and random moves), and the best of those in the main cell. HSE06 then relaxed the best few at the charges that might be stable, with further starts where a carrier might settle on one atom. PBE0, whose gap is wider, relaxed HSE06's lowest states again. Charged cells have Kumagai and Oba's correction (Phys. Rev. B 89, 195205), by our own code, with the static permittivity. Band edges are the perfect crystal's in the same functional, a hybrid's from a coarse mesh plus r²SCAN's change to a fine one, and they aren't shifted to the measured gap. As a check of the size, r²SCAN's lowest structures were relaxed again in the large cell. There is no spin–orbit coupling, dispersion term or vibrational energy. Each run's spin is collinear and fixed. Open shells with no net spin were tried only on dangling bonds in a covalent crystal, or where some moments had turned over by themselves. Holes on separate anions were mostly tried only with parallel spins, so their net spin is undecided.", "known_error": "Against 60 measured levels of pairs, most of them in Si and none a deep one in an oxide, this method's HSE06 missed by 0.09 eV on average and by at most 0.42, so close levels or spins may be in the wrong order, and 14 of the 60 came out metastable or at or beyond a band's edge. Against 18 measured binding energies HSE06 missed by 0.21 eV on average and by at most 0.74, nearly always binding too strongly. Other functionals' values weren't checked against measurements. Levels in wide-gap oxides and nitrides are probably less sure, since they move with the share of exact exchange. The large cell moved about 95% of r²SCAN's levels and bindings by 0.09 eV or less, though it tends to move a layered host's further. Searching 61 defects again, with three times the random moves, found a lower state in HSE06 for 5 of them, by 0.2 to 0.5 eV, and at 7 of 183 stable charges.", "definitions": "The two parts are nearest neighbours of their kinds of site, and an interstitial lies beside its partner or on an atom beside it. A binding energy is the separate parts' energy less the pair's, so it's positive where they attract. At a fixed charge the parts share it in the cheapest way that their counted states allow, which may leave a hole (h⁺) or an electron (e⁻) to the crystal. At a given Fermi level each has its own stable charge, and electrons come and go at that level. A neutral defect is the lowest of its neutral state and its charged ones with their carriers given to the crystal, at the band's edge or self-trapped. Each charge has the lowest sites, shape and spin that were found for it, so a level may join states on unlike sites. Levels are thermodynamic. Stable charges, structures and unlabelled values are HSE06's. A level at or just beyond an edge is of a localised state, and may lie inside the real gap, above all where HSE06's is too narrow. Another functional's values are for the same charges, from its own valence band, and may lie outside its own gap. They're left out where no such state was obtained in it, or its lowest isn't counted. A state isn't counted if a carrier has over 30% of its weight spread on the far half of the atoms, so shallow, hydrogen-like levels are missing, and such a donor or acceptor shows as charged across the gap. Nor is one in which the host breaks down at an extreme charge, by joining its anions with more holes than the parts bring or by further atoms leaving their sites, though most that have a milder charge's shape do count, as do most pairs with v_O at +2. Such states weren't searched in full. A state's energy is its cell's less the perfect cell's, with its electrons exchanged at the valence band's top and no reservoir for its atoms. Its nearest atoms are in Å from its middle. An atom's moment is the spin in its share of the cell, which can be a neighbour's dangling bond's. A small v is a vacancy.", "notes_with_values_in_HSE06_unless_they_name_another_method": ["Some of these results are doubtful; see the notes after them."], "band_gap_eV": {"HSE06": 7.24, "PBE0": 8.02, "r2SCAN": 6.0}, "binding_energies": {"at_fixed_charge": [{"reaction": "B_Si(0) + H_i(+1) → B_Si–H_i(+1)", "binding_eV": {"HSE06": 0.69, "PBE0": 0.69, "r2SCAN": 0.65, "r2SCAN_in_the_large_cell": 0.65}}, {"reaction": "B_Si(-1) + H_i(+1) → B_Si–H_i(0)", "binding_eV": {"HSE06": 1.25, "PBE0": 1.25, "r2SCAN": 1.23, "r2SCAN_in_the_large_cell": 1.24}}, {"reaction": "B_Si(-1) + H_i(-1) → B_Si–H_i(-2)", "binding_eV": {"HSE06": -0.79, "PBE0": -0.8, "r2SCAN": -0.76, "r2SCAN_in_the_large_cell": -0.77}}], "by_fermi_level_in_HSE06": [{"fermi_level": "the valence band's top", "reaction": "B_Si(+1) + H_i(+1) + e⁻ → B_Si–H_i(+1)", "doubt": "Undecided, since in HSE06 it would move by -1.3 eV with the rearranged states that aren't counted.", "binding_eV": {"HSE06": 0.04}}, {"fermi_level": "mid-gap", "reaction": "B_Si(-1) + H_i(+1) → B_Si–H_i(0)", "binding_eV": {"HSE06": 1.25}}, {"fermi_level": "the conduction band's bottom", "reaction": "B_Si(-1) + H_i(-1) → B_Si–H_i(-2)", "binding_eV": {"HSE06": -0.79}}], "between_neutral_defects_in_HSE06": {"binding_eV": {"HSE06": 6.19}, "with_their_carriers_in_the_crystal": []}}, "stable_charges_in_HSE06": [1, 0, -2], "charge_transition_levels": [{"transition": "(+1/0)", "above_valence_band_eV": {"HSE06": 0.6, "PBE0": 0.98, "r2SCAN": -0.06, "r2SCAN_in_the_large_cell": -0.07}, "below_conduction_band_in_HSE06_eV": 6.64}, {"transition": "(0/-2)", "above_valence_band_eV": {"HSE06": 5.76, "PBE0": 6.16, "r2SCAN": 4.85, "r2SCAN_in_the_large_cell": 4.86}, "below_conduction_band_in_HSE06_eV": 1.48}], "levels_of_metastable_charges_between": [{"transition": "(0/-1)", "above_valence_band_eV": {"HSE06": 6.83, "r2SCAN": 5.89}, "below_conduction_band_in_HSE06_eV": 0.41}, {"transition": "(-1/-2)", "above_valence_band_eV": {"HSE06": 4.69, "r2SCAN": 3.81}, "below_conduction_band_in_HSE06_eV": 2.55}], "parts_alone": {"B_Si": {"stable_charges_in_HSE06": [1, 0, -1], "charge_transition_levels": [{"transition": "(+1/0)", "above_valence_band_eV": {"HSE06": 0.65, "PBE0": 1.03, "r2SCAN": -0.08, "r2SCAN_in_the_large_cell": -0.09}, "below_conduction_band_in_HSE06_eV": 6.59}, {"transition": "(0/-1)", "above_valence_band_eV": {"HSE06": 1.15, "PBE0": 1.55, "r2SCAN": 0.52, "r2SCAN_in_the_large_cell": 0.52}, "below_conduction_band_in_HSE06_eV": 6.09}]}, "H_i": {"stable_charges_in_HSE06": [1, -1], "charge_transition_levels": [{"transition": "(+1/-1)", "above_valence_band_eV": {"HSE06": 4.74, "PBE0": 5.14, "r2SCAN": 3.86, "r2SCAN_in_the_large_cell": 3.86}, "below_conduction_band_in_HSE06_eV": 2.5}], "levels_of_metastable_charges_between": [{"transition": "(+1/0)", "above_valence_band_eV": {"HSE06": 6.1, "r2SCAN": 5.11}, "below_conduction_band_in_HSE06_eV": 1.14}, {"transition": "(0/-1)", "above_valence_band_eV": {"HSE06": 3.39, "r2SCAN": 2.61}, "below_conduction_band_in_HSE06_eV": 3.86}]}}, "states": [{"method": "HSE06", "charge": 2, "stable_for_fermi_levels_eV": null, "net_spin_μB": 2, "structure": "One B lies on a 4-fold site of Si, with 4 O at 1.39 to 1.50 Å. One H lies between the sites, with 1 O at 0.98 Å. Those two atoms are 1.94 Å apart. Its largest moments, in μB, are 0.84 on O, 0.84 on O and 0.12 on O.", "energy_eV": {"HSE06": 465.468}, "of_which_Kumagai_Oba_correction_eV": 0.432}, {"method": "HSE06", "charge": 1, "stable_for_fermi_levels_eV": [0.0, 0.6], "net_spin_μB": 1, "structure": "One B lies on a 4-fold site of Si, with 4 O at 1.40 to 1.58 Å. One H lies between the sites, with 1 O at 0.98 Å. Those two atoms are 1.98 Å apart. Its largest moments, in μB, are 0.84 on O.", "energy_eV": {"HSE06": 465.462}, "of_which_Kumagai_Oba_correction_eV": 0.092, "nearest_atoms": ["B -0.63 -0.59 0.48", "H 0.63 0.59 -0.48", "O 0.52 -0.38 -0.57", "O -0.61 -1.75 1.27", "O -0.69 0.54 1.34", "O -1.77 -0.64 -0.55", "O 0.57 2.56 -0.14", "O -0.70 1.42 -2.23", "O 2.70 0.60 0.72", "O 2.64 1.45 -1.60", "Hf 2.76 -0.64 -1.17", "Si -0.67 2.67 -1.19", "Hf -0.65 -0.61 3.25", "Hf -0.64 -0.61 -2.73", "O 1.44 -0.62 -3.04"], "next_state_found": {"method": "HSE06", "higher_by_eV": {"HSE06": 0.03}, "net_spin_μB": 1, "structure": "One B lies on a 4-fold site of Si, with 4 O at 1.43 to 1.57 Å. One H lies between the sites, with 1 O at 0.98 Å. Those two atoms are 1.98 Å apart. Its largest moments, in μB, are 0.79 on O and 0.12 on O."}}, {"method": "HSE06", "charge": 0, "stable_for_fermi_levels_eV": [0.6, 5.76], "net_spin_μB": 0, "structure": "One B lies 0.54 Å from a 4-fold site of Si, with 3 O at 1.39 to 1.40 Å. One H lies between the sites, with 1 O at 0.97 Å. Those two atoms are 2.18 Å apart.", "energy_eV": {"HSE06": 466.059}, "of_which_Kumagai_Oba_correction_eV": 0, "nearest_atoms": ["B -0.84 -0.52 0.46", "H 0.84 0.52 -0.46", "O 0.93 -0.32 -0.93", "O -0.55 -1.64 1.23", "O -1.55 -0.51 -0.73", "O -0.53 0.63 1.21", "O 0.83 2.70 -0.23", "O 2.93 0.72 0.60", "O -0.42 1.59 -2.37", "Hf 2.99 -0.51 -1.33", "O 2.95 1.58 -1.72", "Hf -0.39 -0.50 3.15", "Si -0.40 2.80 -1.30", "Hf -0.35 -0.48 -2.73", "O -2.50 -0.49 2.79"]}, {"method": "HSE06", "charge": -1, "stable_for_fermi_levels_eV": null, "net_spin_μB": 1, "structure": "One H lies between the sites, with 1 O at 0.97 Å. One B lies 0.98 Å from a 4-fold site of Si, with 3 O at 1.43 to 1.48 Å. Those two atoms are 2.10 Å apart. Its largest moments, in μB, are 0.43 on B and 0.15 on Si.", "energy_eV": {"HSE06": 472.889}, "of_which_Kumagai_Oba_correction_eV": 0.166}, {"method": "HSE06", "charge": -2, "stable_for_fermi_levels_eV": [5.76, 7.24], "net_spin_μB": 0, "structure": "One B lies 0.79 Å from a 4-fold site of Si, with 1 H at 1.19 Å and 3 O at 1.46 to 1.48 Å. One H lies between the sites, with 1 B at 1.19 Å and 1 Si at 1.57 Å. Those two atoms are 1.19 Å apart.", "energy_eV": {"HSE06": 477.58}, "of_which_Kumagai_Oba_correction_eV": 0.6, "nearest_atoms": ["B 0.55 0.00 -0.23", "H -0.55 0.00 0.23", "O 0.10 0.00 -1.61", "O 1.14 -1.15 0.48", "O 1.14 1.15 0.48", "Si -1.97 0.00 0.90", "O -0.89 0.01 2.16", "O -2.20 -1.24 -0.17", "O -2.19 1.24 -0.17", "O 2.57 0.00 -1.79", "Hf 1.24 0.00 2.36", "Hf -1.99 0.00 -2.07"], "next_state_found": {"method": "HSE06", "higher_by_eV": {"HSE06": 0.05}, "net_spin_μB": 0, "structure": "One B lies on a 4-fold site of Si, with 4 O at 1.47 to 1.53 Å. One H lies between the sites, with 2 Hf at 1.95 to 1.96 Å and 4 O at 2.11 to 2.18 Å. Those two atoms are 3.12 Å apart."}}], "search": {"charges_tried": [-6, -5, -4, -3, -2, -1, 0, 1, 2], "r2SCAN_relaxations_in_the_small_cell": 543, "r2SCAN_relaxations_in_the_main_cell": 72, "HSE06_relaxations": 39}, "host_crystal": {"lattice": "relaxed in r²SCAN", "primitive_cell_Å": ["3.2908 3.2908 2.9857", "-3.2908 -3.2908 2.9857", "3.2908 -3.2908 -2.9857"], "atoms_Å": ["Hf 0.0000 -1.6454 0.7464", "Hf 3.2908 -1.6454 2.2393", "Si 3.2908 -1.6454 -0.7464", "Si 0.0000 -1.6454 3.7321", "O 3.2908 -2.8605 -1.8219", "O 0.0000 -0.4302 4.8076", "O 1.2151 -1.6454 2.6566", "O 2.0756 -1.6454 0.3291", "O 0.0000 -3.7210 1.1637", "O 3.2908 0.4302 1.8219", "O -1.2151 -1.6454 2.6566", "O 4.5059 -1.6454 0.3291"], "static_permittivity_in_r2SCAN_xx_yy_zz": [11.6, 11.6, 11.6], "supercells": {"small": {"atoms": 96, "nearest_image_Å": 11.1}, "main": {"atoms": 180, "nearest_image_Å": 13.7, "matrix": [[3, 1, 1], [-1, 0, 2], [-2, -3, -2]], "k_point": [0.23, -0.23, 0.25]}, "large": {"atoms": 360, "nearest_image_Å": 15.9}}}, "notes_on_the_results": {"notes_with_values_in_HSE06_unless_they_name_another_method": ["As the cell gives it, B_Si–H_i would also take the charge -4 within 0.3 eV of the conduction band. That isn't counted, as those electrons may be the host's own, and so may those of any level as near to that band.", "B_Si–H_i(-4) has a state in which atoms of the host have left their sites to take the further electrons, which isn't counted. It would lie under the more positive charges for a Fermi level above 6.90 eV.", "As the cell gives it, B_Si would also take the charge -3 within 0.3 eV of the conduction band. That isn't counted, as those electrons may be the host's own, and so may those of any level as near to that band.", "B_Si(+2) has a state in which atoms of the host have joined or left their sites to take the further holes, which isn't counted. It would lie under the less positive charges for a Fermi level below 0.96 eV.", "H_i(-3) has a state in which atoms of the host have left their sites to take the further electrons, which isn't counted. It would lie under the more positive charges for a Fermi level above 6.92 eV."]}, "run_times": ["search of many r²SCAN relaxations, four at a time, in the small cell, 12 runs (96 to 97 atoms): 1,542 to 4,011 s each on 16 vCPUs (AMD EPYC).", "r²SCAN relaxation, in the main cell, 73 runs: 76 to 760 s each on 8 vCPUs (AMD EPYC, Intel Xeon).", "HSE06 band edges, in the primitive cell (12 atoms): 20 s on 32 vCPUs (AMD EPYC).", "r²SCAN band edges, in the primitive cell, 2 runs (12 atoms): 6 to 15 s each on 32 vCPUs (AMD EPYC).", "HSE06 relaxation, in the main cell, 40 runs: 7 to 41 s each on one H100.", "r²SCAN relaxation, in the large cell, 6 runs: 5 to 27 s each on one H100.", "PBE0 relaxation, in the main cell, 6 runs: 7 to 14 s each on one H100.", "PBE0 band edges, in the primitive cell (12 atoms): 15 s on 32 vCPUs (AMD EPYC)."]}